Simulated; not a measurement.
{"material": "amorphous SiO₂/largely crystalline HfO₂ with an oxide layer of 75% Ba and 25% Ta", "family": "dipole layers between amorphous silica and largely crystalline hafnia", "design": {"dopant": "Ta", "codopant": "Ba", "share": 75}, "added_cations_1e14_per_cm2": {"Ba": 5.44, "Ta": 1.81}, "method": "Learned potentials made this structure. NEP89 quenched the two films, and PET-MAD relaxed them, and then, with every mass set to 25 u, melted the middle of the stack at 5000 K, held it at 3200 K for 4.5 ps, cooled it to 1400 K in 9 ps and then to 100 K, and relaxed it. r²SCAN at 500 eV (PAW, Γ point, dipole correction) then relaxed it for up to 12 steps, towards 0.12 eV/Å. Atoms tagged 0 stayed where the potentials put them, and those tagged 2 moved as one body. The undoped stacks' and crystalline oxides' values were calculated beforehand in the DFT code, with the same PAW files. A threshold shift is the vacuum step of a blank, which is the same stack with a layer of HfO₂, less this stack's.", "check_against_measurements": "This method missed its check: for six elements, differences between mean shifts were 0.32 V off, where 0.25 was allowed and predicting no change gives 0.44. That supports a large change's direction, and not its size. The other quantities are unchecked. No measured shift was compared for Ba.", "limits": "There is no silicon channel, gate metal or fixed charge, and the layer was put at the interface by hand. The potentials have no explicit long-range electrostatics. PET-MAD's energies favour large dipoles more than r²SCAN's do, so it probably exaggerates differences between layers. The slab's free faces can set its gap. The melt's height is fixed by an assumed volume for each oxide, which the added thickness mostly repeats.", "note": "This is one small glass. Its step scatters from glass to glass by 0.6 to 1.2 V, depending on the layer, so only the mean of many is a prediction. A state's shares are as the DFT code divides it among the atoms, and another division would give other shares.", "zero_of_the_shifts": "The blank only adds HfO₂ to HfO₂, which should shift nothing, yet its vacuum step lies 0.26 ± 0.05 V from that of the stack with no layer, for an unknown cause. So the zero of these shifts is unsure by about that much, and those from the blank were mostly more negative than the measured ones.", "threshold_shift_of_all_cells_V": {"mean": -1.09, "standard_error": 0.079, "cells": 127, "mean_from_the_stack_with_no_layer": -0.825}, "r2SCAN": {"vacuum_step_hafnia_less_silica_eV": 0.066, "slab_gap_eV": 3.95, "highest_filled_state_shares": {"Si": 0.0, "O": 0.95, "Hf": 0.05, "Ba": 0.0, "Ta": 0.0}, "lowest_empty_state_shares": {"Si": 0.21, "O": 0.64, "Hf": 0.04, "Ba": 0.11, "Ta": 0.01}, "threshold_shift_V": -1.692, "largest_force_left_eV_per_angstrom": 0.077, "dopants": {"Ba": {"effective_coordination_number": 6.25, "oxygen_bond_angstrom": 2.747, "share_of_its_oxygens_on_Si": 0.37, "share_of_its_oxygens_on_Hf": 0.67}, "Ta": {"effective_coordination_number": 4.57, "oxygen_bond_angstrom": 1.924, "share_of_its_oxygens_on_Si": 0.2, "share_of_its_oxygens_on_Hf": 0.6}}, "Si_O_Si_bridges": 42, "oxygens_on_one_Si": 12, "O_O_bonds": 0}, "structure_from_the_learned_potentials": {"cell_angstrom": [10.5, 10.5, 30.0], "elements": "Si Si O O Si O O Si O Si Si Si O O O O Si Si O O O O Si O O O O O Si O Si O O O O O Si O Si O Si O O O O O O O O O Si O Si Si Si Si O Si O O O O O Si Si O O O O O O Si O O O O O O Hf O O O O O Hf O O Hf O Hf O O Hf O O O Hf Hf O Hf Hf O O Hf O O O O Hf Hf O Hf Hf Hf O O O O Hf O O O O O O O Hf O Hf Hf O O Hf O O O O Hf Hf Hf O Hf O O O O Ba O Ba Ta Ba Ba O O Ta O O Ba O O O Ba O", "tags": "1001111011100101110100101010010110101001110001111110100011100001001110101122122121122222211111211212222112122221212111122211111121222121212111221111111111111111111", "positions_angstrom": [[2.898, 0.402, 16.449], [10.06, 7.42, 6.383], [2.42, 7.739, 7.522], [3.691, 8.282, 9.926], [9.931, 3.847, 16.428], [0.434, 3.475, 9.433], [8.266, 9.296, 9.392], [6.4, 3.985, 6.93], [7.258, 0.936, 10.978], [3.106, 3.568, 11.697], [8.601, 1.028, 11.892], [7.18, 6.887, 6.077], [9.618, 8.591, 7.435], [4.694, 1.255, 10.183], [2.889, 2.609, 8.446], [0.518, 9.418, 9.647], [0.136, 3.496, 11.032], [7.194, 4.574, 9.658], [6.654, 5.325, 5.987], [10.383, 4.992, 11.734], [2.307, 5.9, 5.726], [6.117, 7.909, 5.346], [6.414, 6.541, 11.544], [0.992, 3.598, 6.92], [3.761, 4.096, 10.263], [8.722, 7.001, 5.517], [9.834, 7.487, 10.717], [6.251, 1.048, 8.494], [8.091, 9.01, 7.8], [5.592, 5.696, 12.571], [3.432, 8.661, 8.372], [2.161, 0.651, 10.677], [6.715, 0.87, 16.726], [0.709, 1.144, 8.367], [6.308, 5.865, 10.054], [4.889, 4.062, 7.499], [9.269, 6.042, 11.181], [2.571, 5.163, 8.2], [4.986, 8.916, 5.971], [7.987, 6.532, 12.086], [1.537, 0.089, 9.274], [9.38, 10.068, 11.584], [0.806, 8.001, 5.479], [0.138, 6.085, 7.144], [6.625, 2.439, 6.348], [1.456, 0.756, 17.176], [6.517, 3.22, 10.228], [8.245, 1.03, 13.435], [0.596, 3.719, 15.357], [8.677, 4.997, 10.096], [4.28, 8.482, 11.434], [2.778, 10.134, 8.364], [9.602, 9.057, 10.31], [1.266, 2.675, 8.255], [3.678, 4.028, 8.566], [6.469, 0.862, 6.869], [5.879, 8.081, 11.448], [3.641, 0.855, 11.298], [3.183, 4.525, 12.967], [7.447, 4.266, 8.129], [7.717, 10.283, 6.813], [4.834, 8.659, 7.578], [3.55, 8.438, 5.285], [6.227, 1.639, 9.974], [1.484, 5.181, 6.974], [7.299, 7.582, 7.563], [1.556, 3.091, 11.667], [9.564, 2.319, 11.462], [9.358, 2.37, 16.772], [5.354, 0.035, 5.944], [4.178, 10.014, 11.996], [2.321, 7.546, 5.907], [2.543, 6.683, 15.092], [7.89, 9.772, 18.634], [3.568, 4.326, 24.664], [6.014, 7.821, 24.712], [7.89, 7.769, 20.989], [6.333, 6.069, 22.9], [7.45, 0.821, 23.18], [9.214, 10.212, 16.206], [3.612, 6.066, 22.704], [4.412, 3.491, 19.18], [0.528, 7.873, 17.43], [8.867, 9.568, 22.703], [7.451, 4.32, 23.186], [8.821, 7.821, 24.661], [3.567, 0.822, 24.655], [2.202, 7.818, 23.182], [6.008, 0.816, 24.705], [6.451, 5.375, 16.662], [4.693, 1.039, 20.085], [2.396, 4.319, 21.082], [1.112, 0.648, 19.149], [5.231, 6.205, 17.829], [8.815, 0.823, 24.656], [2.516, 9.567, 19.0], [9.307, 6.594, 17.0], [10.115, 6.068, 24.289], [9.831, 4.042, 20.374], [2.202, 4.32, 23.186], [4.867, 9.567, 24.283], [6.332, 2.571, 22.898], [1.087, 9.569, 22.902], [3.972, 6.12, 13.704], [7.363, 2.33, 18.839], [6.012, 4.316, 24.715], [2.52, 7.964, 21.058], [8.861, 2.574, 22.704], [4.864, 6.067, 24.291], [2.198, 0.821, 23.184], [3.612, 2.577, 22.705], [8.65, 5.895, 20.473], [7.453, 7.818, 23.185], [3.333, 2.535, 20.555], [1.083, 6.068, 22.894], [7.744, 0.765, 21.124], [5.653, 3.435, 16.725], [2.858, 9.273, 16.17], [8.446, 2.573, 20.472], [8.819, 4.326, 24.661], [3.615, 9.566, 22.699], [1.082, 2.569, 22.894], [2.2, 0.82, 20.999], [0.104, 4.768, 17.655], [0.059, 9.382, 19.913], [7.4, 4.321, 21.044], [1.061, 4.646, 19.562], [5.164, 8.545, 19.915], [10.114, 9.568, 24.291], [1.423, 7.828, 19.367], [0.764, 7.817, 24.711], [0.758, 0.821, 24.713], [4.864, 2.569, 24.29], [2.316, 6.063, 18.818], [0.762, 4.317, 24.712], [1.754, 2.665, 19.181], [3.571, 7.82, 24.654], [3.816, 9.675, 20.576], [10.113, 2.57, 24.288], [8.646, 9.57, 20.446], [3.079, 1.324, 15.138], [5.487, 2.071, 18.23], [6.338, 9.568, 22.892], [8.861, 6.071, 22.703], [0.77, 9.215, 14.306], [8.606, 4.792, 16.142], [5.588, 8.746, 17.451], [4.163, 0.762, 17.41], [5.636, 1.93, 14.551], [1.34, 8.057, 15.585], [2.92, 4.421, 16.639], [4.737, 6.015, 20.304], [3.485, 7.605, 12.482], [0.034, 6.479, 20.05], [8.444, 0.77, 17.456], [5.187, 5.587, 15.166], [8.081, 5.99, 18.598], [8.643, 8.699, 14.122], [3.772, 2.152, 12.273], [10.219, 6.992, 15.232], [9.664, 1.233, 19.274], [0.433, 1.358, 14.503], [7.569, 7.226, 16.255]]}, "structure_after_r2SCAN": {"cell_angstrom": [10.5, 10.5, 30.0], "elements": "Si Si O O Si O O Si O Si Si Si O O O O Si Si O O O O Si O O O O O Si O Si O O O O O Si O Si O Si O O O O O O O O O Si O Si Si Si Si O Si O O O O O Si Si O O O O O O Si O O O O O O Hf O O O O O Hf O O Hf O Hf O O Hf O O O Hf Hf O Hf Hf O O Hf O O O O Hf Hf O Hf Hf Hf O O O O Hf O O O O O O O Hf O Hf Hf O O Hf O O O O Hf Hf Hf O Hf O O O O Ba O Ba Ta Ba Ba O O Ta O O Ba O O O Ba O", "tags": "1001111011100101110100101010010110101001110001111110100011100001001110101122122121122222211111211212222112122221212111122211111121222121212111221111111111111111111", "positions_angstrom": [[2.734, 0.4, 16.708], [10.06, 7.42, 6.383], [2.42, 7.739, 7.522], [3.675, 8.267, 9.919], [9.814, 3.928, 16.755], [0.433, 3.475, 9.429], [8.282, 9.28, 9.387], [6.4, 3.985, 6.93], [7.336, 0.89, 10.98], [3.135, 3.555, 11.698], [8.67, 0.966, 11.92], [7.18, 6.887, 6.077], [9.618, 8.591, 7.435], [4.757, 1.187, 10.251], [2.889, 2.609, 8.446], [0.532, 9.408, 9.632], [0.146, 3.469, 11.036], [7.188, 4.549, 9.679], [6.654, 5.325, 5.987], [10.349, 4.956, 11.736], [2.307, 5.9, 5.726], [6.117, 7.909, 5.346], [6.412, 6.552, 11.63], [0.992, 3.598, 6.92], [3.793, 4.08, 10.254], [8.722, 7.001, 5.517], [9.86, 7.448, 10.658], [6.251, 1.048, 8.494], [8.091, 9.01, 7.8], [5.65, 5.873, 12.818], [3.432, 8.661, 8.372], [2.18, 0.672, 10.657], [6.585, 0.975, 17.026], [0.709, 1.144, 8.367], [6.256, 5.769, 10.19], [4.889, 4.062, 7.499], [9.27, 6.031, 11.168], [2.571, 5.163, 8.2], [4.986, 8.916, 5.971], [8.009, 6.548, 12.078], [1.54, 0.091, 9.278], [9.422, 10.006, 11.59], [0.806, 8.001, 5.479], [0.138, 6.085, 7.144], [6.625, 2.439, 6.348], [1.324, 0.794, 17.464], [6.56, 3.168, 10.23], [8.354, 0.946, 13.466], [0.486, 3.801, 15.691], [8.666, 5.018, 10.063], [4.255, 8.444, 11.44], [2.778, 10.134, 8.364], [9.624, 9.025, 10.307], [1.266, 2.675, 8.255], [3.678, 4.028, 8.566], [6.469, 0.862, 6.869], [5.858, 8.075, 11.411], [3.649, 0.827, 11.327], [3.258, 4.52, 12.953], [7.447, 4.266, 8.129], [7.717, 10.283, 6.813], [4.834, 8.659, 7.578], [3.55, 8.438, 5.285], [6.279, 1.582, 10.005], [1.484, 5.181, 6.974], [7.299, 7.582, 7.563], [1.585, 3.125, 11.646], [9.601, 2.272, 11.448], [9.236, 2.454, 17.107], [5.354, 0.035, 5.944], [4.114, 9.964, 12.028], [2.321, 7.546, 5.907], [2.455, 6.762, 15.174], [7.764, 9.849, 18.944], [3.414, 4.409, 24.97], [5.859, 7.903, 25.018], [7.761, 7.866, 21.294], [6.179, 6.151, 23.206], [7.296, 0.903, 23.486], [9.036, 10.297, 16.48], [3.458, 6.148, 23.01], [4.285, 3.58, 19.496], [0.425, 7.908, 17.692], [8.713, 9.651, 23.009], [7.296, 4.402, 23.492], [8.667, 7.903, 24.967], [3.413, 0.904, 24.961], [2.047, 7.9, 23.488], [5.854, 0.898, 25.011], [6.306, 5.444, 16.826], [4.508, 1.096, 20.302], [2.251, 4.391, 21.385], [0.978, 0.723, 19.446], [5.096, 6.258, 18.017], [8.66, 0.905, 24.962], [2.388, 9.649, 19.292], [9.17, 6.678, 17.297], [9.961, 6.151, 24.595], [9.692, 4.124, 20.677], [2.047, 4.402, 23.492], [4.712, 9.649, 24.59], [6.178, 2.653, 23.204], [0.933, 9.652, 23.208], [3.89, 6.13, 13.807], [7.198, 2.401, 19.153], [5.858, 4.398, 25.022], [2.371, 8.049, 21.35], [8.706, 2.656, 23.01], [4.71, 6.15, 24.598], [2.044, 0.903, 23.49], [3.457, 2.659, 23.011], [8.535, 5.992, 20.798], [7.299, 7.901, 23.491], [3.186, 2.615, 20.855], [0.928, 6.15, 23.201], [7.596, 0.851, 21.426], [5.48, 3.523, 17.014], [2.73, 9.262, 16.499], [8.298, 2.66, 20.778], [8.665, 4.409, 24.968], [3.46, 9.649, 23.005], [0.927, 2.652, 23.2], [2.051, 0.898, 21.3], [-0.044, 4.868, 17.972], [-0.075, 9.456, 20.199], [7.26, 4.417, 21.334], [0.923, 4.723, 19.877], [5.004, 8.604, 20.225], [9.96, 9.65, 24.597], [1.29, 7.906, 19.656], [0.609, 7.899, 25.018], [0.603, 0.903, 25.019], [4.709, 2.651, 24.596], [2.204, 6.137, 19.125], [0.608, 4.399, 25.018], [1.624, 2.741, 19.474], [3.416, 7.902, 24.96], [3.656, 9.737, 20.89], [9.958, 2.652, 24.594], [8.52, 9.666, 20.77], [2.854, 1.206, 15.311], [5.328, 2.149, 18.525], [6.183, 9.65, 23.198], [8.706, 6.153, 23.009], [0.658, 9.274, 14.592], [8.472, 4.856, 16.456], [5.508, 8.83, 17.795], [4.043, 0.87, 17.558], [5.253, 1.995, 14.919], [1.236, 8.073, 15.817], [2.856, 4.671, 16.999], [4.608, 6.078, 20.603], [3.462, 7.541, 12.47], [-0.07, 6.557, 20.382], [8.301, 0.846, 17.768], [5.009, 5.552, 15.337], [7.993, 6.178, 18.916], [8.58, 8.738, 14.346], [3.763, 2.132, 12.291], [10.111, 7.027, 15.506], [9.524, 1.31, 19.583], [0.225, 1.423, 14.874], [7.43, 7.28, 16.472]]}, "run_times": ["melt and quench of 2 cells with the learned potential PET-MAD, 64 runs (163 atoms): 2,052 to 5,131 s each on 4 vCPUs (AMD EPYC, Intel Xeon).", "r²SCAN relaxation, 128 runs (163 atoms): 124 to 1,197 s each on 16 vCPUs (AMD EPYC, Intel Xeon).", "HSE06 single point, 4 runs (163 atoms): 412 to 1,347 s each on 16 vCPUs (AMD EPYC, Intel Xeon)."]}